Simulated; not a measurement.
{"formula": "C16H28Cu4I4N4O2S2", "space_group": "P-1", "property": "orbital make-up of the electronic states", "method": {"name": "r²SCAN+rVV10, with Löwdin's projections of the states", "program": "our DFT code", "known_error": "In our tests on 61 crystals, our DFT code and VASP agreed within 0.05 eV on a centre and 1 point on a share nine times in ten, but another choice of orbitals often changes a share by 10 to 60% of itself, and typically moves a centre by 0.1 eV, or by 0.3 for an early metal's d and 0.7 for a metal's p."}, "notes": ["Our DFT code projects the states on free atoms' orbitals, made orthogonal by Löwdin's method, and our own script averages over energy, so counts and shares are approximate.", "A shell's centre is the mean energy of the middle 80% of its filled states, over all its element's atoms, and its marks are the means around their 10% and 90% points. Its count includes its share of the bonds, so a formally empty shell has one too.", "What a shell has below the lowest energy that is counted, as in the 2s bands of N, O and F, is left out, so its count can be short.", "Energies are from the valence-band top, and states are counted down to −12 eV. A shell may have gaps between its marks, so its centre is a mean and needn't be a level. Weight in a distant band can pull a mark far out, and the centre too.", "The shares of the highest filled and the lowest empty state are means over any states that are degenerate with them. Those within 0.3 eV can differ, since a flatter band nearby can outweigh that state.", "The rest of the states lies in shells that aren't named, such as most elements' outer s, or in no orbital, as between the atoms. At the lowest empty state it is so large that the named shells are a poor description. Most metals' empty p shells aren't projected on, so their neighbours' counts and shares take in part of that weight.", "These states are calculated without spin–orbit coupling, which would split I 5p.", "The remaining notes are on the crystal's structure and ground state.", "r²SCAN binds monovalent Cu in halides too weakly against divalent Cu and the metal, by 0.3 to 0.5 eV for each Cu atom in our tests against measurement. So it makes the real CuCl, CuBr and CuI unstable, and halides with less Cu too stable.", "r²SCAN+rVV10 puts Cu's and Ag's filled d levels too high, so such a compound's gap is typically 0.6 to 1.1 eV too narrow, and can close."], "structure": {"cell": {"a": 7.206, "b": 9.022, "c": 12.456, "alpha": 112.58, "beta": 94.94, "gamma": 103.4}, "sites": [["N", "2i", 0.0323, 0.3667, 0.0237], ["N", "2i", 0.4596, 0.9115, 0.8008], ["H", "2i", 0.0061, 0.3229, 0.8448], ["H", "2i", 0.0622, 0.86, 0.7441], ["H", "2i", 0.0814, 0.4224, 0.26], ["H", "2i", 0.0582, 0.0221, 0.4042], ["H", "2i", 0.1168, 0.0644, 0.1766], ["H", "2i", 0.1963, 0.7883, 0.1164], ["H", "2i", 0.2614, 0.9746, 0.3377], ["H", "2i", 0.2612, 0.5516, 0.1596], ["H", "2i", 0.2681, 0.3545, 0.1932], ["H", "2i", 0.2813, 0.5275, 0.0134], ["H", "2i", 0.2826, 0.1396, 0.9923], ["H", "2i", 0.2976, 0.1036, 0.4923], ["H", "2i", 0.3896, 0.2642, 0.9187], ["H", "2i", 0.4631, 0.7564, 0.9673], ["Cu", "2i", 0.1507, 0.4455, 0.5236], ["Cu", "2i", 0.4425, 0.7039, 0.6671], ["C", "2i", 0.0103, 0.7401, 0.9232], ["C", "2i", 0.086, 0.6686, 0.0887], ["C", "2i", 0.0842, 0.1747, 0.239], ["C", "2i", 0.1142, 0.3128, 0.1962], ["C", "2i", 0.1798, 0.5287, 0.0743], ["C", "2i", 0.2126, 0.0683, 0.4051], ["C", "2i", 0.4117, 0.1798, 0.9592], ["C", "2i", 0.4413, 0.0319, 0.872], ["O", "2i", 0.1423, 0.8726, 0.9705], ["S", "2i", 0.2545, 0.2554, 0.379], ["I", "2i", 0.2191, 0.7229, 0.4953], ["I", "2i", 0.319, 0.4522, 0.7234]], "relaxed_in": "r²SCAN+rVV10", "starting_structure": "a measured one from the Crystallography Open Database"}, "values": {"filled_shells": {"N 2p": {"electrons_per_atom": 3.3, "centre_eV": -5.67, "lower_mark_eV": -8.9, "upper_mark_eV": -2.0}, "H 1s": {"electrons_per_atom": 0.6, "centre_eV": -6.56, "lower_mark_eV": -9.6, "upper_mark_eV": -4.2}, "Cu 3d": {"electrons_per_atom": 9.8, "centre_eV": -1.48, "lower_mark_eV": -3.3, "upper_mark_eV": -0.4}, "C 2p": {"electrons_per_atom": 2.8, "centre_eV": -6.64, "lower_mark_eV": -9.1, "upper_mark_eV": -4.3}, "O 2p": {"electrons_per_atom": 4.7, "centre_eV": -4.16, "lower_mark_eV": -7.9, "upper_mark_eV": -1.9}, "S 3p": {"electrons_per_atom": 3.9, "centre_eV": -4.94, "lower_mark_eV": -7.7, "upper_mark_eV": -1.3}, "I 5p": {"electrons_per_atom": 5.5, "centre_eV": -2.55, "lower_mark_eV": -4.2, "upper_mark_eV": -0.6}}, "shares_within_0.3_eV_of_the_valence_band_top_percent": {"Cu 3d": 59, "I 5p": 24, "S 3p": 11, "H 1s": 1, "N 2p": 1, "C 2p": 1, "the rest": 3}, "shares_within_0.3_eV_of_the_conduction_band_bottom_percent": {"C 2p": 26, "N 2p": 15, "H 1s": 13, "S 3p": 6, "I 5p": 4, "O 2p": 3, "Cu 3d": 2, "the rest": 32}, "shares_of_the_highest_filled_state_percent": {"Cu 3d": 49, "I 5p": 40, "S 3p": 8, "H 1s": 1, "the rest": 1}, "shares_of_the_lowest_empty_state_percent": {"H 1s": 15, "C 2p": 12, "I 5p": 8, "N 2p": 6, "S 3p": 6, "Cu 3d": 1, "O 2p": 1, "the rest": 51}}, "ground_state": {"method": "r²SCAN+rVV10", "program": "our DFT code", "energy_above_hull_meV_per_atom": 180, "magnetic_order": "none"}, "run_times": {"this_property": ["Our DFT code, r²SCAN+rVV10 single point with density of states (60 atoms, 36 k-points, 280-point k-mesh for the density of states): 3.2 min on 16 vCPUs (AMD EPYC)."]}}